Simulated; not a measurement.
{"formula": "Ag3Cl2F", "space_group": "I4/mmm", "property": "electric field gradients and quadrupole couplings", "method": {"name": "r²SCAN", "program": "dft", "known_error": "In our tests on 74 crystals, 83 quadrupole couplings of various elements lay typically 10% from the measured ones, and within 25% four times in five, though small ones can be far off."}, "notes": ["The gradients are for atoms at rest. Vzz is the tensor's principal value of largest size. A coupling is the size of eQVzz/h, for the isotope's tabulated quadrupole moment Q (Stone, IAEA, INDC(NDS)-0833, 2021). A site's number counts its element's sites in the structure's order.", "The remaining notes are on the crystal's structure and ground state.", "r²SCAN puts Cu's and Ag's filled d levels too high, so such a compound's gap is typically 1 to 2 eV too narrow, and can close."], "values": {"sites": {"Ag1": {"Vzz_1e21_V_per_m2": -7.31, "asymmetry": 0.0}, "Ag2": {"Vzz_1e21_V_per_m2": -0.54, "asymmetry": 0.0}, "Cl": {"Vzz_1e21_V_per_m2": 1.75, "asymmetry": 0.0, "Vzz_axis": "along c (towards a neighbouring Ag)", "isotope": "35Cl", "quadrupole_coupling_size_MHz": 3.46, "highest_NQR_line_MHz": 1.73}, "F": {"Vzz_1e21_V_per_m2": 3.61, "asymmetry": 0.0}}}, "structure": {"cell": {"a": 3.843, "c": 15.645}, "sites": [["Ag", "2a", 0, 0, 0], ["Ag", "4e", 0, 0, 0.3487], ["Cl", "4e", 0, 0, 0.1629], ["F", "2b", 0, 0, 0.5]], "relaxed_in": "r²SCAN", "starting_structure": "a calculated one, made by putting other elements into a structure from the Materials Project or the Crystallography Open Database and relaxing it with the learned potential PET-OMat"}, "ground_state": {"method": "r²SCAN", "program": "dft", "energy_above_hull_meV_per_atom": 15, "magnetic_order": "none"}, "notes_on_the_results": {"notes": ["By Löwdin's projections, Cl's p orbital along the axis of Vzz holds 1.84 electrons, and the two across it 1.87 each on average. These counts move charge from anions to cations, so they compare only between sites with like neighbours, and to about 0.03 electron. In our tests an imbalance of under 0.2 electron followed the gradient poorly."]}, "run_times": {"this_property": ["r²SCAN single point with electric field gradients (6 atoms, 400 k-points): 3 s on 4 vCPUs (AMD EPYC).", "r²SCAN single point (6 atoms, 400 k-points): 4 s on 4 vCPUs (AMD EPYC).", "Together these used 28 vCPU-seconds."]}}